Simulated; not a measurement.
{"formula": "LaCo2Ru", "space_group": "R3m", "property": "relaxed structure and formation energy", "method": {"name": "r²SCAN", "program": "dft", "known_error": "On magnetic metals in our tests, it missed measured formation enthalpies by 0.08 eV per atom and volumes by 2% on average. Its competing phases and elements may have used any of our builds. Put on one zero, their energies agreed within 0.13 meV per atom in nine of ten, but about one magnetic run in fifty ended in another state."}, "notes": ["A learned potential took the relaxation's first steps, and DFT finished it. No distortion of lower symmetry was looked for, except any that an order of spins or orbitals brings, so the crystal may be unstable against one.", "The hull is built from a list of measured and predicted phases of these elements, in the same method. Most of those were relaxed by a learned potential and then loosely by DFT, which in a few left the potential's cell as it was.", "In our tests the cohesive energies of 22 transition metals missed by 0.4 eV per atom on average, and a compound carries its elements' errors in proportion.", "The states at the Fermi level are averaged over about 0.1 eV.", "A label such as Co1 counts that element's sites, in the structure's order.", "The formation energy is relative to double hcp La, ferromagnetic fcc Co (lower in r²SCAN than its usual form) and hcp Ru.", "Our list of phases has no other structure of this formula, so none was compared.", "r²SCAN puts the magnetic metals Cr, Fe and Co too low in energy beside many of their compounds, so one that has been made can seem unstable, most of all where that element is among its competing phases. In our tests, the formation energies of CoSb, Co₂P, Zr₂Co, HfCo₂, FeGe, FeSi and Cr₃Si lay about 0.1 to 0.2 eV per atom above measured ones, but those of Pt's alloys with Cr or Fe (CrPt₃, FePt, FePt₃ and Fe₃Pt) lay about as far below.", "The calculation leaves out spin–orbit coupling, which is strong on Ru, and can change or remove the moments, and with them the order and any gap.", "r²SCAN can give a metal moments that are too large, or that the real one lacks, and can choose the wrong order."], "values": {"formation_energy_eV_per_atom": -0.018, "energy_above_hull_meV_per_atom": 103, "cohesive_energy_eV_per_atom": 4.94, "band_gap_eV": 0.0, "states_at_fermi_level_per_eV_per_atom": 0.57, "unenhanced_sommerfeld_coefficient_mJ_per_K2_per_mol_of_atoms": 1.35, "density_g_per_cm3": 7.69, "volume_Å3_per_atom": 19.31, "magnetic_order": "antiferromagnetic", "kind_of_order_is_decided_in_this_method": true, "net_moment_μB_per_formula_unit": 0.0, "dimensions_of_bonding": 3, "is_polar": true, "nearest_neighbours_Å": {"Co–Co": 2.44, "Co–Ru": 2.45, "La–Co": 2.82}, "neighbours": {"La": "10 Co (1 at 2.82 and 9 at 3.31 to 3.52 Å) and 4 Ru (1 at 2.88 and 3 at 3.26 Å)", "Co1": "3 Co at 2.44 Å, 3 Ru at 2.50 Å and 4 La (1 at 2.82 and 3 at 3.31 Å)", "Co2": "3 Co at 2.44 Å, 3 Ru at 2.45 Å and 6 La (3 at 3.49 and 3 at 3.52 Å) [distorted icosahedron]", "Ru": "6 Co (3 at 2.45 and 3 at 2.50 Å) and 4 La (1 at 2.88 and 3 at 3.26 Å)"}, "lowest_mixture_of_other_formulas": [{"formula": "LaRu", "space_group": "P6_3/mmc", "share_of_atoms": 0.5, "formation_energy_eV_per_atom": -0.244, "structure_is_from": "OQMD"}, {"formula": "Co", "share_of_atoms": 0.5}], "energy_above_that_mixture_meV_per_atom": 103}, "structure": {"cell": {"a": 4.194, "c": 15.211}, "sites": [["La", "3a", 0, 0, 0], ["Co", "3a", 0, 0, 0.1854], ["Co", "3a", 0, 0, 0.5012], ["Ru", "3a", 0, 0, 0.8104]], "relaxed_in": "r²SCAN", "before_relaxation": {"source": "a calculated one from the Alexandria database", "space_group": "R3m", "cell": {"a": 4.198, "c": 15.031}, "sites": [["La", "3a", 0, 0, 0], ["Co", "3a", 0, 0, 0.1867], ["Co", "3a", 0, 0, 0.4994], ["Ru", "3a", 0, 0, 0.8137]]}}, "run_times": {"relaxation_and_ground_state": ["The learned potential PET-OMat, first guess at the structure, which DFT may not use (4 atoms): 10 s on 4 vCPUs (AMD EPYC).", "r²SCAN single point, 12 runs: from 8 s (4 atoms, 675 k-points, light settings) to 28 s (8 atoms, 392 k-points, spin-polarised, light settings) on 4 vCPUs (Intel Xeon), summing to 3.5 min.", "r²SCAN single point, 8 runs (8 atoms, spin-polarised): from 7 s to 23 s (both of those: 350 k-points, light settings) on 16 vCPUs, summing to 1.8 min.", "r²SCAN relaxation, 4 runs (spin-polarised): from 8 s (8 atoms, 338 k-points, 6 steps) to 72 s (4 atoms, 3,456 k-points, 5 steps) on 16 vCPUs, summing to 2.0 min.", "r²SCAN single point with band energies (8 atoms, 1,728 k-points, bands at 180 k-points, spin-polarised): 27 s on 16 vCPUs (AMD EPYC).", "Together these used 82 vCPU-minutes."]}}